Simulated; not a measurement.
{"series": "Guests making the same hops into vacancies of amorphous Ta₄N, in which only the guest changes", "guest": "Re", "host": "amorphous Ta₄N", "what": "One Re atom on a site of Ta, hopping into a vacancy of that site's element beside it. A real glass needn't diffuse by vacancies, which can close up, above all when it's warm.", "method": "Plane-wave PAW DFT in our DFT code, in neutral cells at the host's own lattice, with a Gaussian smearing of 0.1 eV and no vibrational terms. r²SCAN relaxed the atoms to about 0.025 eV/Å, and ran climbing-image elastic bands to 0.06, at the one k-point (¼, ¼, ¼) and without the program's default test that a top has only one unstable direction. Its energies are single points with a search for lower electronic states, on a shifted 2×2×2 mesh, with a smooth cutoff centred on 510 eV, and are extrapolated to no smearing. PBEsol and RPBE have the same structures, scaled to the host's volume in that functional, with no relaxation or search of their own, so a very low barrier can come out negative. They start from r²SCAN's state, or for a foreign guest from V to Ni afresh, with a moment on it.", "search": "The learned potential PET-MAD-S 1.6 tried 24 random vacancies, each with up to three of its nearest like atoms. 21 stayed open at both ends of a hop with a barrier, and each took its easiest such hop. r²SCAN ran 12 of them for the host's own atom, and these are among those that it confirmed. So they aren't a fair sample of all its sites, and probably favour that atom over a guest. A guest starts from that atom's band. The potential also relaxed three bowed paths for it, and r²SCAN ran the lowest that went another way, if that was about as low. Other neighbours' hops, and the vacancy's way back round the guest, weren't tried.", "definitions": "The substitution energy is that of exchanging a host atom for the guest, with both elements as reservoirs. It and the binding count from any lower state to which the host relaxed once its atom was put back (host_settled_by_eV). A vacancy's formation energy is against its own element too. The binding is positive where the guest makes the vacancy cheaper to form. The barrier is the path's top over its start. The activation over the host's own atom is the guest's barrier, less that atom's on the same hop and less the binding. An element's reference is its crystal, relaxed in each functional: hexagonal close-packed Re; body-centred cubic Ta. A rate is (kT/h) exp(−barrier/kT), with that prefactor assumed, for a guest that is already at the start. It ignores the hop back, and so is no rate of diffusion. Neighbours lie within 0.45 Å of the sum of the two covalent radii. Charges and volumes are Bader's, and are null where the program warned of unstable basins at or beside the guest, and for Be, whose charges proved erratic. Moments are Hirshfeld's, and in a host that is otherwise no magnet a small one on the cell alone may be an artefact. atoms_near lists those within 3.6 Å of the guest, by their x, y and z from it in Å. band is at the one k-point, and gives each image's distance of the guest from its start in Å, and its energy in eV. Of the other bands, an unfinished one was usually stopped as too high, so its top is no saddle, and one to no well ends under 0.05 eV below its top. band's_warnings are the program's own codes. estimated_change_at_a_relaxed_volume_eV comes from the pressures and the bulk modulus, and isn't included in any value.", "lab_check": "This sort of host hasn't been checked. In metallic glasses, changes between guests in the main method's mean activation over the host's own atom missed those in measured activation energies of diffusion by 105% of their size.", "known_errors": "Sites differ, and one guest's barriers in one host scatter by a median 60% of their mean. A missed path leaves a barrier too high. Twice as many bowed paths from another seed moved 48 barriers by a mean of 0.000 eV (0.0% of their mean size). Going from the one k-point to the mesh moved 1309 barriers of voids and vacancies by a mean of 0.05 eV (5% of their mean size), and a 3×3×3 mesh then moved 16 voids' barriers by a mean of 0.02 eV (1% of their mean size). VASP's r²SCAN, on the same structures, differed from 23 barriers by a mean of 0.005 eV (0.5% of their mean size). The test of a top's order left 13 voids' barriers unchanged, 12 of them in metallic glasses. Three more, in trial cells of nitrides, gave no comparison, as the repeat found a lower start. No larger cell was tried.", "the_host": {"cells": "3 periodic cells with no surface, chosen from four or five for a low energy and no strong Bragg peak, though so small a cell can be partly ordered or demixed. Learned potentials quenched them from the melt (NEP89, under 1 GPa, at about 200 K/ps; PET-MAD-S 1.6 at about 300 K/ps), with springs to keep hot anions from pairing. The learned PET-MAD-S 1.6 annealed each briefly and kept whichever of 650 or more local disturbances, swaps of unlike atoms among them, lowered it, and r²SCAN relaxed it to about zero stress. Such a glass can still settle further, and a deposited film can be more porous, less pure or crystalline.", "atoms_in_a_cell": {"N": 20, "Ta": 80}, "in_r²SCAN_without_spin": {"density_g_cm3": 15.5, "one_cell's_rough_bulk_modulus_GPa": 220, "states_at_the_Fermi_level_per_eV_and_atom": 0.56, "mean_Bader_charges_e": {"N": -1.79, "Ta": 0.45}}}, "over_the_hops": {"on_Ta_sites": {"substitution_energy_eV": {"count": 4, "mean": {"r²SCAN": 0.3, "PBEsol": 0.36, "RPBE": 0.32}, "r²SCAN's_range": [-0.12, 0.72], "r²SCAN's_standard_error": 0.18, "methods'_agreement_beyond_0.05_eV": {"on_each_member's_sign": {"agree": 3, "disagree": 0, "too_close_to_tell": 1}, "on_each_pair's_order": {"agree": 6, "disagree": 0}}}, "binding_to_the_vacancy_eV": {"count": 4, "mean": {"r²SCAN": -0.27, "PBEsol": -0.27, "RPBE": -0.25}, "r²SCAN's_range": [-0.74, 0.25], "r²SCAN's_standard_error": 0.22, "methods'_agreement_beyond_0.05_eV": {"on_each_member's_sign": {"agree": 4, "disagree": 0}, "on_each_pair's_order": {"agree": 6, "disagree": 0}}}, "barrier_eV": {"count": 4, "mean": {"r²SCAN": 1.65, "PBEsol": 1.51, "RPBE": 1.55}, "r²SCAN's_range": [0.36, 2.88], "r²SCAN's_standard_error": 0.52, "methods'_agreement_beyond_0.05_eV": {"on_each_member's_sign": {"agree": 4, "disagree": 0}, "on_each_pair's_order": {"agree": 6, "disagree": 0}}}, "activation_over_the_host's_own_atom_eV": {"count": 4, "mean": {"r²SCAN": 1.13, "PBEsol": 1.04, "RPBE": 1.05}, "r²SCAN's_range": [0.68, 1.81], "r²SCAN's_standard_error": 0.27, "methods'_agreement_beyond_0.05_eV": {"on_each_member's_sign": {"agree": 4, "disagree": 0}, "on_each_pair's_order": {"agree": 5, "disagree": 0, "too_close_to_tell": 1}}}}}, "hops": [{"hop": 1, "cell": 1, "between_sites_of": "Ta", "barrier_eV": {"r²SCAN": 2.88, "PBEsol": 2.58, "RPBE": 2.78}, "substitution_energy_eV": {"r²SCAN": 0.72, "PBEsol": 0.77, "RPBE": 0.69}, "binding_to_the_vacancy_eV": {"r²SCAN": -0.48, "PBEsol": -0.51, "RPBE": -0.41}, "activation_over_the_host's_own_atom_eV": {"r²SCAN": 1.81, "PBEsol": 1.62, "RPBE": 1.69}, "barrier_of_the_host's_own_atom_eV": {"r²SCAN": 1.56, "PBEsol": 1.47, "RPBE": 1.51}, "vacancy's_formation_energy_with_no_guest_eV": {"r²SCAN": 3.41, "PBEsol": 3.53, "RPBE": 2.99}, "log10_of_the_hop's_rate_per_s": {"100 °C": {"r²SCAN": -26.1, "PBEsol": -22.0, "RPBE": -24.7, "spread": 4.1}, "400 °C": {"r²SCAN": -8.5, "PBEsol": -6.2, "RPBE": -7.7, "spread": 2.3}}, "in_r²SCAN": {"with_no_vacancy": {"distance_from_the_site_Å": 0.4, "neighbours": {"N": {"count": 1, "shortest_Å": 2.2, "mean_Å": 2.2}, "Ta": {"count": 12, "shortest_Å": 2.61, "mean_Å": 3.04}}, "charge_e": -1.03, "volume_Å³": 21.4, "moment_μB": 0.0}, "at_the_start": {"neighbours": {"N": {"count": 1, "shortest_Å": 2.09, "mean_Å": 2.09}, "Ta": {"count": 10, "shortest_Å": 2.6, "mean_Å": 3.0}}, "charge_e": -0.82, "volume_Å³": 22.3, "moment_μB": 0.0, "atoms_near": "N -1.68 0.77 -0.97; Ta -0.28 1.24 2.27; Ta 1.39 2.27 0.22; Ta -0.02 -1.82 2.24; Ta 1.93 -2.19 -0.02; Ta -2.85 0.09 0.71; Ta -1.39 2.67 0.02; N -0.21 -1.09 -2.86; Ta 2.81 0.48 -1.22; Ta -2.12 -0.77 -2.31; Ta 2.74 -0.03 1.80; Ta -1.47 -3.04 0.37"}, "at_the_top": {"neighbours": {"N": {"count": 3, "shortest_Å": 2.05, "mean_Å": 2.12}, "Ta": {"count": 9, "shortest_Å": 2.74, "mean_Å": 3.16}}, "charge_e": 0.31, "volume_Å³": 20.3, "moment_μB": 0.6, "cell's_moment_μB": 0.7, "moment's_size_in_each_method_μB": {"r²SCAN": 0.5, "PBEsol": 0.0, "RPBE": 0.0}, "atoms_near": "N -2.00 0.41 0.22; N -0.49 -1.41 -1.45; N 1.52 0.39 -1.58; Ta 2.73 0.11 0.23; Ta 1.14 1.80 1.78; Ta 1.58 -1.81 -1.65; Ta -1.59 2.16 1.25; Ta -2.53 -1.25 -1.02; Ta 1.59 -2.50 1.38; Ta -0.54 -3.39 -0.66"}, "moving_most_across_the_top": "the guest", "at_the_end": {"neighbours": {"N": {"count": 3, "shortest_Å": 2.14, "mean_Å": 2.21}, "Ta": {"count": 13, "shortest_Å": 2.96, "mean_Å": 3.2}}, "charge_e": -0.02, "volume_Å³": 19.8, "moment_μB": 0.0}, "jump_Å": 2.95, "neighbours_left_behind": 6, "other_atoms_that_moved_over_1_Å": [], "band": [[0.0, 0.0], [0.3, 0.26], [0.8, 1.05], [1.5, 2.92], [2.3, 1.68], [3.0, 0.68], [3.0, 0.81]], "band's_warnings": ["neb_end_point"], "moved_with_spin": false, "rise_in_the_cell's_pressure_from_start_to_top_GPa": -0.5, "estimated_change_at_a_relaxed_volume_eV": {"barrier": 0.0}}}, {"hop": 2, "cell": 1, "between_sites_of": "Ta", "barrier_eV": {"r²SCAN": 0.36, "PBEsol": 0.42, "RPBE": 0.31}, "end_over_start_eV": {"r²SCAN": -0.49, "PBEsol": -0.4, "RPBE": -0.54}, "substitution_energy_eV": {"r²SCAN": 0.41, "PBEsol": 0.47, "RPBE": 0.42}, "binding_to_the_vacancy_eV": {"r²SCAN": -0.74, "PBEsol": -0.72, "RPBE": -0.7}, "activation_over_the_host's_own_atom_eV": {"r²SCAN": 0.73, "PBEsol": 0.77, "RPBE": 0.67}, "barrier_of_the_host's_own_atom_eV": {"r²SCAN": 0.37, "PBEsol": 0.37, "RPBE": 0.33}, "vacancy's_formation_energy_with_no_guest_eV": {"r²SCAN": 1.6, "PBEsol": 1.64, "RPBE": 1.47}, "log10_of_the_hop's_rate_per_s": {"100 °C": {"r²SCAN": 8.0, "PBEsol": 7.3, "RPBE": 8.8, "spread": 1.5}, "400 °C": {"r²SCAN": 10.5, "PBEsol": 10.0, "RPBE": 10.9, "spread": 0.9}}, "in_r²SCAN": {"with_no_vacancy": {"distance_from_the_site_Å": 0.1, "neighbours": {"N": {"count": 2, "shortest_Å": 2.09, "mean_Å": 2.2}, "Ta": {"count": 11, "shortest_Å": 2.67, "mean_Å": 2.96}}, "charge_e": -0.82, "volume_Å³": 20.1, "moment_μB": 0.0}, "at_the_start": {"neighbours": {"N": {"count": 2, "shortest_Å": 2.18, "mean_Å": 2.24}, "Ta": {"count": 11, "shortest_Å": 2.62, "mean_Å": 3.07}}, "charge_e": -0.64, "volume_Å³": 22.1, "moment_μB": 0.0, "atoms_near": "N 0.01 2.08 -0.64; N -2.30 0.17 -0.09; Ta 2.06 -1.62 0.16; Ta 2.00 1.53 -1.07; Ta -1.91 -0.52 -2.17; Ta -0.44 -2.59 -1.40; Ta -2.08 2.20 -0.45; Ta 1.10 -0.84 -2.75; Ta -2.49 -1.81 0.37; Ta 2.36 0.69 1.89; Ta 0.33 2.71 1.52; Ta -0.39 1.96 -2.80"}, "at_the_top": {"neighbours": {"N": {"count": 1, "shortest_Å": 2.47, "mean_Å": 2.47}, "Ta": {"count": 11, "shortest_Å": 2.54, "mean_Å": 3.1}}, "charge_e": -0.89, "volume_Å³": 23.2, "moment_μB": 0.0, "atoms_near": "N -2.25 0.47 -0.91; Ta 2.09 -1.29 -0.63; Ta -0.52 -2.41 1.12; Ta 2.40 1.04 1.12; N 0.00 2.50 -1.48; Ta -2.49 -1.55 -0.48; Ta 0.33 3.05 0.68; Ta 1.45 -1.27 2.55; Ta -0.38 -2.25 -2.25; Ta 1.92 1.85 -1.84; Ta 0.23 1.32 2.96; Ta -1.87 -0.16 -2.93; Ta -2.06 2.53 -1.27"}, "moving_most_across_the_top": "the guest", "at_the_end": {"neighbours": {"Ta": {"count": 11, "shortest_Å": 2.52, "mean_Å": 3.05}}, "charge_e": -1.13, "volume_Å³": 23.8, "moment_μB": 0.0}, "jump_Å": 2.56, "neighbours_left_behind": 9, "other_atoms_that_moved_over_1_Å": [], "band": [[0.0, 0.0], [0.4, 0.16], [0.9, 0.37], [1.3, 0.25], [1.8, 0.26], [2.2, -0.21], [2.6, -0.48]], "moved_with_spin": false, "rise_in_the_cell's_pressure_from_start_to_top_GPa": -0.07, "estimated_change_at_a_relaxed_volume_eV": {"barrier": -0.01}}}, {"hop": 3, "cell": 2, "between_sites_of": "Ta", "barrier_eV": {"r²SCAN": 1.5, "PBEsol": 1.43, "RPBE": 1.36}, "end_over_start_eV": {"r²SCAN": -1.36, "PBEsol": -1.3, "RPBE": -1.3}, "substitution_energy_eV": {"r²SCAN": 0.21, "PBEsol": 0.27, "RPBE": 0.24}, "binding_to_the_vacancy_eV": {"r²SCAN": 0.25, "PBEsol": 0.2, "RPBE": 0.19}, "activation_over_the_host's_own_atom_eV": {"r²SCAN": 0.68, "PBEsol": 0.68, "RPBE": 0.64}, "barrier_of_the_host's_own_atom_eV": {"r²SCAN": 0.56, "PBEsol": 0.56, "RPBE": 0.53}, "vacancy's_formation_energy_with_no_guest_eV": {"PBEsol": 4.45, "RPBE": 4.03}, "log10_of_the_hop's_rate_per_s": {"100 °C": {"r²SCAN": -7.4, "PBEsol": -6.5, "RPBE": -5.5, "spread": 1.9}, "400 °C": {"r²SCAN": 1.9, "PBEsol": 2.4, "RPBE": 3.0, "spread": 1.1}}, "in_r²SCAN": {"with_no_vacancy": {"distance_from_the_site_Å": 0.2, "neighbours": {"N": {"count": 1, "shortest_Å": 2.27, "mean_Å": 2.27}, "Ta": {"count": 11, "shortest_Å": 2.68, "mean_Å": 2.98}}, "charge_e": -1.12, "volume_Å³": 21.6, "moment_μB": 0.0}, "at_the_start": {"neighbours": {"N": {"count": 1, "shortest_Å": 2.28, "mean_Å": 2.28}, "Ta": {"count": 10, "shortest_Å": 2.59, "mean_Å": 3.0}}, "charge_e": -1.0, "volume_Å³": 23.1, "moment_μB": 0.0, "atoms_near": "N 2.06 0.47 0.86; Ta 0.27 -2.58 0.04; Ta -1.83 -1.05 1.67; Ta -1.53 0.63 -2.17; Ta 1.12 -0.48 2.47; Ta -0.89 1.61 2.12; Ta 0.88 2.03 -2.14; Ta 2.98 0.50 -0.96; N 0.09 3.03 0.98; Ta -3.21 0.44 -0.25; Ta -2.23 -2.34 -1.07; Ta -1.31 3.18 -0.56"}, "at_the_top": {"neighbours": {"N": {"count": 2, "shortest_Å": 2.36, "mean_Å": 2.45}, "Ta": {"count": 9, "shortest_Å": 2.57, "mean_Å": 3.07}}, "charge_e": -0.53, "volume_Å³": 22.9, "moment_μB": 0.0, "atoms_near": "N 1.49 0.95 1.56; N 0.74 -2.22 -0.97; Ta -0.44 -2.18 1.29; Ta -2.13 1.25 -1.07; Ta 2.59 1.10 -0.17; Ta 0.29 2.64 -1.05; Ta 2.44 -1.70 0.04; Ta 0.51 0.07 3.08; Ta -2.91 -1.76 -0.03; Ta -2.41 -0.38 2.59"}, "moving_most_across_the_top": "the guest", "at_the_end": {"neighbours": {"N": {"count": 2, "shortest_Å": 2.1, "mean_Å": 2.13}, "Ta": {"count": 12, "shortest_Å": 2.56, "mean_Å": 3.03}}, "charge_e": -0.72, "volume_Å³": 20.3, "moment_μB": 0.0}, "jump_Å": 2.93, "neighbours_left_behind": 7, "other_atoms_that_moved_over_1_Å": ["Ta 1.5"], "band": [[0.0, 0.0], [0.2, 0.26], [0.7, 0.93], [1.2, 1.49], [1.9, 0.75], [2.6, -0.73], [2.9, -1.15], [2.9, -1.4]], "moved_with_spin": false, "rise_in_the_cell's_pressure_from_start_to_top_GPa": -0.16, "estimated_change_at_a_relaxed_volume_eV": {"barrier": -0.01}}, "notes_on_the_results": {"doubts": ["At the end, a host atom lies over 1 Å from its place in the hop of the host's own atom."]}}, {"hop": 4, "cell": 3, "between_sites_of": "Ta", "barrier_eV": {"r²SCAN": 1.84, "PBEsol": 1.6, "RPBE": 1.76}, "end_over_start_eV": {"r²SCAN": -0.81, "PBEsol": -1.04, "RPBE": -0.75}, "substitution_energy_eV": {"r²SCAN": -0.12, "PBEsol": -0.05, "RPBE": -0.08}, "binding_to_the_vacancy_eV": {"r²SCAN": -0.09, "PBEsol": -0.07, "RPBE": -0.07}, "activation_over_the_host's_own_atom_eV": {"r²SCAN": 1.3, "PBEsol": 1.11, "RPBE": 1.2}, "barrier_of_the_host's_own_atom_eV": {"r²SCAN": 0.63, "PBEsol": 0.56, "RPBE": 0.64}, "vacancy's_formation_energy_with_no_guest_eV": {"r²SCAN": 2.87, "PBEsol": 2.98, "RPBE": 2.57}, "log10_of_the_hop's_rate_per_s": {"100 °C": {"r²SCAN": -11.9, "PBEsol": -8.7, "RPBE": -10.9, "spread": 3.2}, "400 °C": {"r²SCAN": -0.6, "PBEsol": 1.2, "RPBE": -0.1, "spread": 1.8}}, "in_r²SCAN": {"with_no_vacancy": {"distance_from_the_site_Å": 0.0, "neighbours": {"N": {"count": 2, "shortest_Å": 2.03, "mean_Å": 2.04}, "Ta": {"count": 10, "shortest_Å": 2.61, "mean_Å": 2.89}}, "charge_e": -0.77, "volume_Å³": 19.3, "moment_μB": 0.0}, "at_the_start": {"neighbours": {"N": {"count": 2, "shortest_Å": 2.01, "mean_Å": 2.03}, "Ta": {"count": 9, "shortest_Å": 2.59, "mean_Å": 2.87}}, "charge_e": -0.63, "volume_Å³": 20.5, "moment_μB": 0.0, "atoms_near": "N 1.74 0.70 -0.72; N -1.03 -1.42 1.03; Ta 1.26 2.09 0.88; Ta 1.46 -1.13 -1.88; Ta -1.41 0.40 -2.24; Ta -0.76 0.21 2.57; Ta -2.73 -0.22 0.32; Ta -1.17 -2.38 -0.95; Ta -1.50 2.59 -0.19; Ta 0.97 2.16 -2.31; Ta 0.77 -2.92 1.52"}, "at_the_top": {"neighbours": {"N": {"count": 2, "shortest_Å": 2.1, "mean_Å": 2.12}, "Ta": {"count": 7, "shortest_Å": 2.53, "mean_Å": 2.92}}, "charge_e": -0.09, "volume_Å³": 20.8, "moment_μB": 0.0, "atoms_near": "N -1.92 -0.54 0.65; N 0.36 1.62 -1.37; Ta 0.06 -0.14 -2.53; Ta -0.48 -2.31 1.30; N 1.64 -1.87 1.22; Ta 0.05 2.80 0.32; Ta -2.16 -1.46 -1.29; Ta -1.77 1.08 2.05; Ta 2.22 -1.72 -1.03; Ta 2.43 2.00 -1.71"}, "moving_most_across_the_top": "the guest", "at_the_end": {"neighbours": {"N": {"count": 2, "shortest_Å": 2.08, "mean_Å": 2.12}, "Ta": {"count": 12, "shortest_Å": 2.93, "mean_Å": 3.13}}, "charge_e": -0.41, "volume_Å³": 21.2, "moment_μB": 0.0}, "jump_Å": 2.99, "neighbours_left_behind": 6, "other_atoms_that_moved_over_1_Å": [], "band": [[0.0, 0.0], [0.1, 0.12], [0.5, 0.55], [0.9, 1.18], [1.5, 1.76], [2.0, 0.95], [2.6, -0.63], [3.0, -0.91]], "moved_with_spin": false, "rise_in_the_cell's_pressure_from_start_to_top_GPa": -1.12, "estimated_change_at_a_relaxed_volume_eV": {"barrier": -0.07}}}], "run_times": ["r²SCAN relaxations and elastic bands in our DFT code, for a hop into a vacancy, 7 runs (99 atoms): 32 to 66 s each on one H100.", "searches for lower electronic states, and single points in r²SCAN, PBEsol and RPBE, in our DFT code, 6 runs (99 to 100 atoms): 51 to 147 s each on one H200.", "a search for paths on the learned potential PET-MAD-S 1.6, 4 runs (99 atoms): 386 to 595 s each on 4 vCPUs (AMD EPYC, Intel Xeon).", "searches for lower electronic states, and single points in r²SCAN, PBEsol and RPBE, in our DFT code, 9 runs (99 to 100 atoms): 55 to 175 s each on one H100.", "r²SCAN relaxations in our DFT code, of a guest on the host's site, 4 runs (100 atoms): 271 to 372 s each on 8 vCPUs (AMD EPYC 9755).", "r²SCAN relaxations and elastic bands in our DFT code, for a hop into a vacancy (99 atoms): 36 s on one H200.", "r²SCAN relaxation of an element's crystal in our DFT code, 2 runs (1 to 2 atoms): 11 to 13 s each on 8 vCPUs (AMD EPYC).", "PBEsol relaxation of an element's crystal in our DFT code, 2 runs (1 to 2 atoms): 8 to 9 s each on 8 vCPUs (AMD EPYC).", "RPBE relaxation of an element's crystal in our DFT code, 2 runs (1 to 2 atoms): 9 to 10 s each on 8 vCPUs (AMD EPYC)."]}